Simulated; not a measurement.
{"formula": "RuSb2O6", "space_group": "P4_2/mnm", "property": "magnetic moments under pressure", "method": {"name": "r²SCAN, from cells of slightly less and more volume with the shape and atoms relaxed, at 0 K", "program": "dft", "known_error": "In our tests of r²SCAN on three strongly magnetic metals, the net moment's fall with pressure was within 12% of the measured one in two of them, but three times too small in YFe₂, and in 29 crystals whose d ln m/d ln V was 1 or more, another meta-GGA found no magnetic order in half, and typically differed by a factor of two in the rest."}, "notes": ["The values leave out spin–orbit coupling.", "The remaining notes are on the crystal's structure and ground state.", "Without a U, r²SCAN can turn an insulating oxide or halide with moments into a metal.", "r²SCAN can give a metal moments that are too large, or that the real one lacks, and can choose the wrong order."], "caution": "The crystal's structure or ground state is in some doubt; see the notes after the results.", "values": {"log_moment_slope_with_log_volume": null, "hydrostatic_bulk_modulus_GPa": 191}, "structure": {"cell": {"a": 4.7, "c": 9.493}, "sites": [["Ru", "2a", 0, 0, 0], ["Sb", "4e", 0, 0, 0.3335], ["O", "4f", 0.3099, 0.3099, 0], ["O", "8j", 0.3045, 0.3045, 0.3291]], "relaxed_in": "r²SCAN", "starting_structure": "a guess, made by putting other elements into another crystal's structure, and relaxing or resizing it with learned potentials"}, "ground_state": {"method": "r²SCAN", "program": "dft", "energy_above_hull_meV_per_atom": 92, "magnetic_order": "ferromagnetic", "kind_of_order_is_decided_in_this_method": false}, "notes_on_the_results": {"notes": ["With 2% less and more volume (steps of 0.02 in ln V), and the shape and atoms relaxed, in the same magnetic order, the pressure changes by +3.97 and −3.67 GPa, which is a bulk modulus of 191 GPa. Each 1% of volume changes a by 0.38% and c by 0.23%.", "The moments are too weak for a slope, at 0.027 μB per atom. From the squeezed cell to the stretched one, the integral of the spin density's size is 0.020, 0.027 and 0.032 μB per atom.", "The remaining notes are on the crystal's structure and ground state.", "The magnetic order is undecided, since a rougher run with opposed spins, which are slight within the atomic spheres, ended near or below parallel spins and wasn't followed up."]}, "run_times": {"this_property": ["r²SCAN relaxation in a fixed cell, 5 runs (18 atoms, 432 k-points, spin-polarised): from 24 s (2 steps) to 37 s (4 steps) on 16 vCPUs (AMD EPYC), summing to 2.5 min."]}}